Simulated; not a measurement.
{"formula": "CaSnB2S6", "space_group": "R-3", "property": "band gap", "method": {"name": "HSE06, without phonons or spin–orbit coupling, but for the values that name the coupling", "program": "dft", "known_error": "In our tests on 150 semiconductors to which it gave 1 to 4 eV, HSE06 missed the measured gap by 0.3 eV on average, and was up to about 1 eV too narrow in ionic ones."}, "notes": ["HSE06's band edges were sought on its k-mesh, at points where the ground state's bands lie at or near their edges, and where its own levels pointed to a narrower gap. So a place that symmetry doesn't fix is usually taken from those bands, and is only rough.", "The change that spin–orbit coupling makes to the gap is from HSE06 made self-consistent with it.", "Coordinates of k are in the reciprocal axes of the conventional cell."], "structure": {"cell": {"a": 6.062, "c": 19.936}, "sites": [["Ca", "3a", 0, 0, 0], ["Sn", "3b", 0, 0, 0.5], ["B", "6c", 0, 0, 0.2381], ["S", "18f", 0.0118, 0.3039, 0.2429]], "relaxed_in": "r²SCAN", "starting_structure": "a calculated one from the Open Quantum Materials Database"}, "values": {"band_gap_eV": 1.86, "gap_type": "indirect", "valence_top_at": "Γ", "conduction_bottom_at": "zone-boundary point k = (0, 0, 1.5)", "least_direct_gap_eV": 2.09, "least_direct_gap_at": "near k = (0.02, 0, 0.78)", "band_gap_with_spin_orbit_eV": 1.84, "least_direct_gap_with_spin_orbit_eV": 2.08}, "ground_state": {"method": "r²SCAN", "program": "dft", "energy_above_hull_meV_per_atom": 74, "band_gap_eV": 1.3, "band_gap_with_spin_orbit_eV": 1.28, "magnetic_order": "none"}, "run_times": {"this_property": ["HSE06 single point with band energies, 2 runs (10 atoms): 12 s (25 k-points, bands at 2 k-points) and 20 s (81 k-points, bands at 6 k-points) on 16 vCPUs (AMD EPYC).", "HSE06+SOC single point with band energies (10 atoms, 25 k-points, bands at 2 k-points): 56 s on 16 vCPUs (AMD EPYC).", "Together these used 23 vCPU-minutes."]}}